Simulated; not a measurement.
{"material": "amorphous SiO₂/largely crystalline HfO₂ with an oxide layer of 75% Lu and 25% Al", "family": "dipole layers between amorphous silica and largely crystalline hafnia", "design": {"dopant": "Al", "codopant": "Lu", "share": 75}, "added_cations_1e14_per_cm2": {"Al": 1.81, "Lu": 5.44}, "method": "Learned potentials made this structure. NEP89 quenched the two films, and PET-MAD relaxed them, and then, with every mass set to 25 u, melted the middle of the stack at 5000 K, held it at 3200 K for 4.5 ps, cooled it to 1400 K in 9 ps and then to 100 K, and relaxed it. r²SCAN at 500 eV (PAW, Γ point, dipole correction) then relaxed it for up to 12 steps, towards 0.12 eV/Å. Atoms tagged 0 stayed where the potentials put them, and those tagged 2 moved as one body. The undoped stacks' and crystalline oxides' values were calculated beforehand in the DFT code, with the same PAW files. A threshold shift is the vacuum step of a blank, which is the same stack with a layer of HfO₂, less this stack's.", "check_against_measurements": "This method missed its check: for six elements, differences between mean shifts were 0.32 V off, where 0.25 was allowed and predicting no change gives 0.44. That supports a large change's direction, and not its size. The other quantities are unchecked. Measured with Al alone, in other stacks: +40 mV for each 10¹⁴/cm² (Suarez-Segovia et al., IEEE Electron Device Letters), and +0.12 V for 0.56 nm of its oxide (Zheng et al., IEEE Transactions on Electron Devices, 2022). No measured shift was compared for Lu.", "limits": "There is no silicon channel, gate metal or fixed charge, and the layer was put at the interface by hand. The potentials have no explicit long-range electrostatics. PET-MAD's energies favour large dipoles more than r²SCAN's do, so it probably exaggerates differences between layers. The slab's free faces can set its gap. The melt's height is fixed by an assumed volume for each oxide, which the added thickness mostly repeats.", "note": "This is one small glass. Its step scatters from glass to glass by 0.6 to 1.2 V, depending on the layer, so only the mean of many is a prediction. A state's shares are as the DFT code divides it among the atoms, and another division would give other shares.", "zero_of_the_shifts": "The blank only adds HfO₂ to HfO₂, which should shift nothing, yet its vacuum step lies 0.26 ± 0.05 V from that of the stack with no layer, for an unknown cause. So the zero of these shifts is unsure by about that much, and those from the blank were mostly more negative than the measured ones. This layer's mean shift is negative from the blank and positive from the stack with no layer, so the calculation doesn't show which way it moves a threshold.", "threshold_shift_of_all_cells_V": {"mean": -0.116, "standard_error": 0.075, "cells": 128, "mean_from_the_stack_with_no_layer": 0.149}, "r2SCAN": {"vacuum_step_hafnia_less_silica_eV": -1.361, "slab_gap_eV": 4.33, "highest_filled_state_shares": {"O": 0.88, "Si": 0.01, "Hf": 0.03, "Lu": 0.08, "Al": 0.01}, "lowest_empty_state_shares": {"O": 0.39, "Si": 0.0, "Hf": 0.61, "Lu": 0.0, "Al": 0.0}, "threshold_shift_V": -0.567, "largest_force_left_eV_per_angstrom": 0.068, "dopants": {"Al": {"effective_coordination_number": 4.54, "oxygen_bond_angstrom": 1.837, "share_of_its_oxygens_on_Si": 0.2, "share_of_its_oxygens_on_Hf": 1.0}, "Lu": {"effective_coordination_number": 4.85, "oxygen_bond_angstrom": 2.202, "share_of_its_oxygens_on_Si": 0.5, "share_of_its_oxygens_on_Hf": 0.54}}, "Si_O_Si_bridges": 41, "oxygens_on_one_Si": 14, "O_O_bonds": 0}, "structure_from_the_learned_potentials": {"cell_angstrom": [10.5, 10.5, 29.0], "elements": "O O O O Si O O Si Si Si O O Si O O O O Si Si O O O O O Si Si O Si O O O O O Si Si Si O Si Si Si Si O O O O O O Si O O O O O O O O O O Si Si Si O O Si O O Si O O O Si O O O O O Hf O O Hf O O O O Hf O O O O O O O Hf O Hf O Hf O O Hf O O Hf Hf Hf Hf O Hf Hf O O Hf O O Hf O O O O O O Hf Hf O Hf O O O O O Hf Hf Hf O O Hf O Hf O O Hf O O O Lu O O O Lu Al O O O Lu Lu O Lu Al O O O O Lu O", "tags": "10110100000110001001000101100101011111111000110110010101111011101001000121111222212212211111221112221112111221121212212121112112121222221221122211111111111111111111", "positions_angstrom": [[1.533, 5.373, 10.496], [8.428, 9.501, 7.458], [1.17, 2.768, 9.669], [2.801, 6.86, 13.594], [6.46, 1.243, 5.981], [8.71, 8.208, 12.1], [7.334, 5.438, 5.698], [0.918, 10.482, 6.495], [5.293, 10.36, 8.226], [8.407, 6.592, 6.157], [3.147, 2.494, 6.064], [3.192, 7.536, 16.103], [8.396, 7.358, 10.785], [2.041, 4.934, 6.034], [6.105, 4.55, 7.948], [6.341, 0.931, 7.574], [5.207, 0.031, 9.824], [0.314, 2.493, 8.308], [7.405, 8.448, 8.153], [1.815, 10.412, 10.203], [0.814, 1.424, 7.218], [8.409, 8.034, 5.326], [5.873, 8.886, 7.765], [4.973, 5.121, 10.263], [0.693, 5.272, 6.902], [3.698, 2.201, 12.493], [2.915, 0.79, 12.462], [3.574, 0.929, 6.109], [9.287, 2.164, 8.701], [5.105, 2.617, 9.447], [3.861, 0.274, 7.585], [4.604, 8.744, 13.893], [2.281, 0.068, 5.597], [0.752, 9.544, 9.33], [3.859, 7.783, 12.777], [3.274, 6.204, 15.047], [8.181, 5.658, 17.797], [0.687, 6.493, 9.668], [8.95, 1.129, 10.009], [8.655, 5.81, 16.186], [2.117, 10.043, 11.787], [7.872, 6.982, 7.649], [10.147, 10.115, 5.547], [5.003, 0.852, 5.311], [5.189, 1.825, 11.849], [1.002, 8.061, 9.92], [0.218, 3.897, 7.567], [5.725, 1.473, 10.374], [2.77, 3.297, 11.686], [9.927, 5.966, 6.131], [1.153, 6.205, 8.13], [7.358, 6.112, 11.054], [7.592, 0.254, 5.321], [3.139, 8.746, 11.73], [3.555, 4.084, 8.075], [7.328, 1.415, 10.171], [5.131, 6.891, 12.212], [0.121, 6.128, 18.243], [1.365, 3.797, 10.967], [6.264, 4.364, 6.316], [5.894, 5.598, 11.523], [9.787, 10.258, 9.656], [9.605, 6.472, 10.073], [4.898, 4.13, 8.988], [0.052, 3.796, 11.888], [6.743, 2.852, 5.866], [3.355, 4.049, 6.449], [7.396, 5.596, 15.196], [0.94, 9.397, 7.699], [4.732, 4.597, 5.761], [8.635, 9.6, 5.848], [7.63, 8.382, 9.744], [4.61, 9.538, 21.873], [7.385, 1.735, 16.142], [9.132, 7.322, 16.005], [6.333, 1.151, 18.899], [7.716, 2.533, 19.484], [7.378, 0.792, 23.633], [2.08, 9.536, 21.667], [0.838, 2.538, 23.255], [7.378, 7.794, 23.645], [5.571, 6.293, 18.603], [7.378, 4.287, 23.639], [4.935, 4.292, 23.682], [9.228, 2.48, 15.871], [4.935, 7.786, 23.684], [4.614, 2.54, 21.868], [5.431, 9.256, 19.022], [8.514, 0.758, 20.104], [8.092, 9.594, 17.72], [3.284, 4.216, 20.058], [4.852, 3.756, 16.549], [6.083, 2.539, 23.262], [9.857, 9.538, 21.876], [4.245, 7.716, 18.089], [3.21, 7.8, 19.886], [4.502, 4.412, 18.38], [4.936, 0.791, 23.684], [7.329, 6.047, 21.684], [6.082, 9.538, 23.265], [0.617, 9.688, 17.51], [0.675, 8.015, 19.682], [7.036, 10.31, 16.165], [0.833, 6.039, 23.258], [1.921, 2.491, 19.601], [1.744, 9.652, 19.403], [0.791, 2.164, 16.411], [3.495, 7.789, 22.153], [6.078, 6.04, 23.265], [0.789, 4.061, 19.238], [4.996, 0.452, 16.34], [8.742, 7.79, 22.166], [3.101, 5.928, 18.109], [7.328, 9.54, 21.68], [4.507, 0.636, 18.37], [4.612, 6.041, 21.865], [10.19, 4.292, 23.686], [6.21, 3.974, 19.378], [2.132, 7.792, 23.631], [5.657, 8.462, 16.405], [9.858, 6.042, 21.872], [1.67, 6.124, 19.517], [7.286, 9.702, 19.552], [3.327, 2.413, 18.054], [3.498, 4.29, 22.15], [8.323, 3.138, 14.176], [8.676, 4.397, 20.03], [2.085, 2.541, 21.667], [4.874, 5.917, 14.829], [2.132, 4.286, 23.624], [3.764, 9.487, 15.605], [3.5, 0.789, 22.15], [8.746, 4.291, 22.165], [10.191, 0.79, 23.684], [9.861, 2.542, 21.872], [0.837, 9.536, 23.257], [8.156, 7.788, 19.826], [8.748, 0.79, 22.162], [2.131, 0.787, 23.621], [6.323, 4.398, 12.53], [7.275, 5.872, 19.557], [2.082, 6.045, 21.671], [10.189, 7.787, 23.689], [7.334, 2.545, 21.678], [8.576, 3.401, 12.208], [2.292, 0.222, 15.357], [4.051, 2.732, 13.988], [7.48, 9.463, 14.466], [9.762, 8.088, 17.921], [0.734, 0.376, 16.174], [9.694, 4.546, 16.238], [9.212, 1.344, 11.632], [3.363, 0.697, 20.031], [6.001, 3.951, 14.711], [9.327, 10.008, 13.123], [0.821, 0.887, 19.604], [2.833, 2.899, 15.815], [9.821, 4.508, 18.239], [2.447, 4.91, 15.451], [0.804, 9.745, 12.635], [9.741, 0.499, 15.176], [8.986, 2.878, 17.988], [6.44, 7.518, 14.654], [3.225, 9.582, 17.792]]}, "structure_after_r2SCAN": {"cell_angstrom": [10.5, 10.5, 29.0], "elements": "O O O O Si O O Si Si Si O O Si O O O O Si Si O O O O O Si Si O Si O O O O O Si Si Si O Si Si Si Si O O O O O O Si O O O O O O O O O O Si Si Si O O Si O O Si O O O Si O O O O O Hf O O Hf O O O O Hf O O O O O O O Hf O Hf O Hf O O Hf O O Hf Hf Hf Hf O Hf Hf O O Hf O O Hf O O O O O O Hf Hf O Hf O O O O O Hf Hf Hf O O Hf O Hf O O Hf O O O Lu O O O Lu Al O O O Lu Lu O Lu Al O O O O Lu O", "tags": "10110100000110001001000101100101011111111000110110010101111011101001000121111222212212211111221112221112111221121212212121112112121222221221122211111111111111111111", "positions_angstrom": [[1.61, 5.366, 10.475], [8.428, 9.501, 7.458], [1.192, 2.765, 9.649], [2.982, 6.858, 13.378], [6.46, 1.243, 5.981], [8.692, 8.066, 12.107], [7.334, 5.438, 5.698], [0.918, 10.482, 6.495], [5.293, 10.36, 8.226], [8.407, 6.592, 6.157], [3.147, 2.494, 6.064], [3.397, 7.564, 15.869], [8.433, 7.296, 10.73], [2.041, 4.934, 6.034], [6.105, 4.55, 7.948], [6.341, 0.931, 7.574], [5.21, 0.025, 9.818], [0.314, 2.493, 8.308], [7.405, 8.448, 8.153], [1.879, 10.434, 10.096], [0.814, 1.424, 7.218], [8.409, 8.034, 5.326], [5.873, 8.886, 7.765], [4.936, 5.164, 10.218], [0.693, 5.272, 6.902], [3.795, 2.185, 12.4], [2.993, 0.788, 12.344], [3.574, 0.929, 6.109], [9.287, 2.164, 8.701], [5.172, 2.632, 9.458], [3.861, 0.274, 7.585], [4.759, 8.79, 13.672], [2.281, 0.068, 5.597], [0.788, 9.528, 9.317], [4.011, 7.819, 12.584], [3.464, 6.225, 14.838], [8.489, 5.702, 17.505], [0.753, 6.488, 9.672], [8.986, 1.095, 9.972], [8.917, 5.833, 15.87], [2.233, 10.032, 11.654], [7.872, 6.982, 7.649], [10.147, 10.115, 5.547], [5.003, 0.852, 5.311], [5.299, 1.781, 11.83], [1.056, 8.057, 9.92], [0.218, 3.897, 7.567], [5.783, 1.449, 10.343], [2.891, 3.286, 11.579], [9.927, 5.966, 6.131], [1.153, 6.205, 8.13], [7.429, 6.006, 10.871], [7.592, 0.254, 5.321], [3.282, 8.764, 11.528], [3.555, 4.084, 8.075], [7.373, 1.328, 10.134], [5.327, 6.95, 12.066], [0.453, 6.105, 17.912], [1.46, 3.788, 10.933], [6.264, 4.364, 6.316], [5.961, 5.586, 11.402], [9.814, 10.217, 9.654], [9.671, 6.45, 10.048], [4.898, 4.13, 8.988], [0.182, 3.773, 11.898], [6.743, 2.852, 5.866], [3.355, 4.049, 6.449], [7.606, 5.648, 14.938], [0.94, 9.397, 7.699], [4.732, 4.597, 5.761], [8.635, 9.6, 5.848], [7.67, 8.374, 9.74], [4.899, 9.532, 21.587], [7.623, 1.695, 16.004], [9.455, 7.321, 15.687], [6.596, 1.147, 18.652], [7.987, 2.529, 19.206], [7.668, 0.786, 23.347], [2.37, 9.53, 21.381], [1.128, 2.532, 22.969], [7.667, 7.788, 23.358], [5.871, 6.299, 18.344], [7.667, 4.281, 23.353], [5.224, 4.286, 23.395], [9.418, 2.471, 15.636], [5.224, 7.78, 23.398], [4.903, 2.534, 21.582], [5.709, 9.268, 18.743], [8.794, 0.76, 19.817], [8.35, 9.542, 17.452], [3.549, 4.21, 19.785], [5.08, 3.754, 16.352], [6.373, 2.533, 22.976], [10.146, 9.532, 21.59], [4.547, 7.716, 17.802], [3.499, 7.798, 19.613], [4.793, 4.434, 18.16], [5.226, 0.785, 23.398], [7.619, 6.041, 21.398], [6.371, 9.532, 22.979], [0.867, 9.681, 17.251], [0.957, 7.981, 19.406], [7.22, 10.28, 15.96], [1.122, 6.033, 22.972], [2.169, 2.466, 19.332], [2.018, 9.623, 19.136], [0.972, 2.163, 16.206], [3.784, 7.783, 21.866], [6.367, 6.034, 22.979], [1.058, 4.05, 18.961], [5.219, 0.463, 16.092], [9.032, 7.784, 21.88], [3.407, 5.929, 17.838], [7.617, 9.534, 21.394], [4.768, 0.647, 18.116], [4.902, 6.035, 21.579], [10.48, 4.286, 23.4], [6.51, 3.989, 19.127], [2.421, 7.786, 23.345], [5.879, 8.458, 16.141], [10.148, 6.036, 21.586], [1.966, 6.109, 19.224], [7.563, 9.701, 19.278], [3.569, 2.39, 17.807], [3.788, 4.284, 21.864], [8.383, 3.142, 14.002], [8.973, 4.404, 19.745], [2.374, 2.535, 21.381], [5.065, 5.936, 14.63], [2.421, 4.28, 23.338], [3.946, 9.525, 15.392], [3.789, 0.783, 21.864], [9.035, 4.285, 21.878], [10.481, 0.784, 23.398], [10.15, 2.536, 21.586], [1.126, 9.53, 22.971], [8.466, 7.789, 19.564], [9.038, 0.784, 21.876], [2.421, 0.781, 23.335], [6.373, 4.376, 12.382], [7.581, 5.88, 19.274], [2.371, 6.039, 21.385], [10.478, 7.781, 23.402], [7.623, 2.539, 21.392], [8.672, 3.435, 12.051], [2.496, 0.266, 15.138], [4.17, 2.733, 13.871], [7.626, 9.515, 14.231], [10.03, 8.057, 17.638], [0.94, 0.384, 15.939], [9.916, 4.537, 15.91], [9.303, 1.356, 11.566], [3.629, 0.698, 19.769], [6.183, 3.962, 14.537], [9.442, 9.98, 12.973], [1.091, 0.86, 19.35], [3.0, 2.931, 15.657], [10.107, 4.518, 17.938], [2.63, 4.94, 15.259], [0.929, 9.669, 12.49], [9.954, 0.504, 14.932], [9.241, 2.914, 17.713], [6.634, 7.538, 14.308], [3.487, 9.584, 17.544]]}, "run_times": ["melt and quench of 2 cells with the learned potential PET-MAD, 64 runs (164 atoms): 2,341 to 5,345 s each on 4 vCPUs (AMD EPYC, Intel Xeon).", "r²SCAN relaxation, 128 runs (164 atoms): 129 to 1,800 s each on 16 vCPUs (AMD EPYC, Intel Xeon).", "HSE06 single point, 4 runs (164 atoms): 453 to 1,175 s each on 16 vCPUs (AMD EPYC, Intel Xeon)."]}